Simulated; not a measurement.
{"formula": "Rb2ThTeO6", "space_group": "Fm-3m", "property": "spin–orbit splittings at the band edges", "method": {"name": "r²SCAN with spin–orbit coupling", "program": "dft", "known_error": "In our tests on 11 semiconductors with no atom heavier than tellurium, r²SCAN's split-off energies were typically 5% under the measured ones (in Carrier and Wei, arXiv:cond-mat/0403409), while its gaps are usually too narrow, and its spin splittings have had only one test against measurement (Sakano et al., arXiv:1205.3005)."}, "notes": ["The bands, and so the gap, were made self-consistent with spin–orbit coupling, with no atom moved.", "The crystal has an inversion, which with time reversal keeps every level twofold, so no band's spins are split.", "The remaining notes are on the crystal's structure and ground state.", "The gap in r²SCAN is typically 20 to 30% too narrow, by our tests."], "values": {"r²SCAN_gap_without_the_coupling_eV": 3.73, "r²SCAN_gap_with_the_coupling_eV": 3.74, "valence_top_at": "Γ", "conduction_bottom_at": "X", "valence_split_off_energy_eV": 0.018, "valence_spin_splitting_meV": 0, "valence_spin_splitting_coefficient_α_eV_Å": 0, "conduction_spin_splitting_meV": 0, "conduction_spin_splitting_coefficient_α_eV_Å": 0}, "structure": {"cell": {"a": 8.504}, "sites": [["Rb", "8c", 0.25, 0.25, 0.25], ["Th", "4a", 0, 0, 0], ["Te", "4b", 0.5, 0.5, 0.5], ["O", "24e", 0.2713, 0, 0]], "relaxed_in": "r²SCAN", "starting_structure": "a calculated one from the Alexandria database"}, "ground_state": {"method": "r²SCAN", "program": "dft", "energy_above_hull_meV_per_atom": 0, "magnetic_order": "none"}, "notes_on_the_results": {"notes": ["Without the coupling, the valence edge at Γ is a threefold level. With it, the edge there is fourfold, counting spins, and a twofold level lies 18 meV lower, which is the split-off energy.", "Without the coupling, the conduction edge isn't a threefold level that lies clear of the other bands, so it gets no split-off energy."]}, "run_times": {"this_property": ["r²SCAN+SOC single point with band energies (10 atoms, 4×4×4 k-mesh, with a search for the band edges over many further k-points): 18 s on 16 vCPUs (Intel Xeon)."]}}